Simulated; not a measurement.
{"formula": "Rb3GdBr6", "space_group": "C2", "property": "Mössbauer parameters", "of": {"nucleus": "155Gd"}, "method": {"name": "r²SCAN+rVV10", "program": "dft", "known_error": "In our tests its isomer shifts missed 17 measured ones by 0.02 mm/s on average, of a range of 0.7."}, "notes": ["The parameters are for atoms at rest. Velocities are for the γ ray of 86.5 keV. The coupling is eQVzz, for the ground level's tabulated quadrupole moment Q of +1270 mb (Stone, IAEA, INDC(NDS)-0833, 2021).", "The isomer shift is against a source in SmPd₃, from the density at the nucleus by a straight line that is fitted to the measured shifts of 17 sites. Thirteen of those sites are in closely related silicides, and none is in an oxide. In our tests on three metals, Vzz was 0.4 to 1.6 times the measured one.", "Spin–orbit coupling is left out, which can move the gradients at and beside Gd. In our tests it moved some heavy elements' by next to nothing, and Bi's in Bi₂Se₃ by over half.", "The gradients are those of the magnetic state, whose order, uneven filling of the orbitals or slight distortion can give a site a gradient or an asymmetry that the structure's symmetry forbids.", "The remaining notes are on the crystal's structure and ground state.", "The gap of a halide in r²SCAN+rVV10 is typically 25 to 35% too narrow, by our tests.", "r²SCAN+rVV10 can choose the wrong magnetic order, or give one to a crystal that really has none."], "caution": "The crystal's structure or ground state is in some doubt; see the notes after the results.", "values": {"sites": {"Gd": {"isomer_shift_mm_per_s": 0.53, "quadrupole_coupling_mm_per_s": -0.67, "Vzz_1e21_V_per_m2": -1.52, "asymmetry": 0.25, "Vzz_axis": "towards a neighbouring Br"}}}, "structure": {"cell": {"a": 8.381, "b": 13.874, "c": 7.948, "beta": 110.99}, "sites": [["Rb", "2a", 0, 0, 0], ["Rb", "2a", 0, 0.3196, 0], ["Rb", "2b", 0, 0.8457, 0.5], ["Gd", "2a", 0, 0.6556, 0], ["Br", "4c", 0.1944, 0.6588, 0.7731], ["Br", "4c", 0.2142, 0.8013, 0.2166], ["Br", "4c", 0.2212, 0.5128, 0.2204]], "relaxed_in": "r²SCAN+rVV10", "starting_structure": "a calculated one, made by putting other elements into a structure from the Materials Project or the Crystallography Open Database and relaxing it with the learned potential PET-OMat"}, "ground_state": {"method": "r²SCAN+rVV10", "program": "dft", "energy_above_hull_meV_per_atom": 70, "magnetic_order": "ferromagnetic", "kind_of_order_is_decided_in_this_method": false}, "notes_on_the_results": {"notes": ["No hyperfine field is given, since in our tests at Eu and Gd its contact part was 3 to 8 times the whole measured field.", "The remaining notes are on the crystal's structure and ground state.", "The magnetic order is undecided, since the lowest states are too close to rank with confidence. The spins lie 7.9 Å or more apart and hardly couple, so they would be paramagnetic at all but the lowest temperatures."]}, "run_times": {"this_property": ["r²SCAN+rVV10 single point with electric field gradients (10 atoms, 96 k-points, spin-polarised): 57 s on 16 vCPUs (Intel Xeon)."]}}